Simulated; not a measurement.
{"formula": "PdSn4P2", "space_group": "P2/m", "property": "orbital make-up of the electronic states", "method": {"name": "r²SCAN+rVV10, with Löwdin's projections of the states", "program": "our DFT code", "known_error": "In our tests on 61 crystals, our DFT code and VASP agreed within 0.05 eV on a centre and 1 point on a share nine times in ten, but another choice of orbitals often changes a share by 10 to 60% of itself, and typically moves a centre by 0.1 eV, or by 0.3 for an early metal's d and 0.7 for a metal's p."}, "notes": ["Our DFT code projects the states on free atoms' orbitals, made orthogonal by Löwdin's method, and our own script averages over energy, so counts and shares are approximate.", "A shell's centre is the mean energy of the middle 80% of its filled states, over all its element's atoms, and its marks are the means around their 10% and 90% points. Its count includes its share of the bonds, so a formally empty shell has one too.", "Energies are from the Fermi level, and states are counted down to −12 eV, or −17 for Sn 5s, Sn 5p and P 3p. A shell may have gaps between its marks, so its centre is a mean and needn't be a level. Weight in a distant band can pull a mark far out, and the centre too.", "Densities of states are of both spins, and are converged to about 5%, except beside narrow peaks and in dips. Those at the Fermi level are averaged over about 0.1 eV, so beside a steep edge they take in its tail.", "The rest of the states lies in shells that aren't named, such as most elements' outer s, or in no orbital, as between the atoms. Most metals' empty p shells aren't projected on, so their neighbours' counts and shares take in part of that weight.", "These states are calculated without spin–orbit coupling, which would split Sn 5p."], "structure": {"cell": {"a": 6.764, "b": 3.946, "c": 7.265, "beta": 115.74}, "sites": [["Pd", "1a", 0, 0, 0], ["Sn", "2m", 0.2798, 0, 0.8381], ["Sn", "2n", 0.2332, 0.5, 0.2498], ["P", "2n", 0.3391, 0.5, 0.6416]], "relaxed_in": "r²SCAN+rVV10", "starting_structure": "a calculated one from the Alexandria database"}, "values": {"filled_shells": {"Pd 4d": {"electrons_per_atom": 9.3, "centre_eV": -4.19, "lower_mark_eV": -5.6, "upper_mark_eV": -3.0}, "Sn 5s": {"electrons_per_atom": 1.5, "centre_eV": -7.53, "lower_mark_eV": -11.2, "upper_mark_eV": -2.4}, "Sn 5p": {"electrons_per_atom": 2.3, "centre_eV": -3.92, "lower_mark_eV": null, "upper_mark_eV": -1.2}, "P 3p": {"electrons_per_atom": 3.7, "centre_eV": -3.96, "lower_mark_eV": -8.0, "upper_mark_eV": -1.9}}, "states_at_the_fermi_level_per_eV_per_atom": 0.25, "mean_states_per_eV_per_atom_in_ranges_from_the_fermi_level": {"−1.5 to 0 eV": 0.21, "−0.3 to 0 eV": 0.2, "0 to 0.3 eV": 0.28, "0 to 1.5 eV": 0.43}, "shares_at_the_fermi_level_percent": {"Sn 5p": 43, "Sn 5s": 21, "P 3p": 15, "Pd 4d": 12, "the rest": 9}, "states_at_the_fermi_level_per_eV_per_atom_of_its_element": {"Pd 4d": 0.21, "Sn 5s": 0.09, "Sn 5p": 0.19, "P 3p": 0.13}}, "ground_state": {"method": "r²SCAN+rVV10", "program": "our DFT code", "energy_above_hull_meV_per_atom": 31, "magnetic_order": "none"}, "notes_on_the_results": {"notes": ["Part of Sn 5p lies far down, among the s bands, which pull its lower mark down to −9.6 eV, so that isn't given as a value.", "Within 1.5 eV of the Fermi level the density of states, per eV and atom and averaged over about 0.1 eV, is highest (0.62) at +1.45 eV. Within 1.5 eV of the Fermi level it is lowest (0.14) at −0.55 eV."]}, "run_times": {"this_property": ["Our DFT code, r²SCAN+rVV10 single point with density of states (7 atoms, 324 k-points, 1,870-point k-mesh for the density of states): 22 s on 16 vCPUs (AMD EPYC)."]}}